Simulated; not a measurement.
{"film": "hydrogenated amorphous silicon, with 10% H", "guest": "W", "charge": "0", "method": "Plane-wave PAW DFT in our DFT code, at Γ, in fixed periodic cells with one added atom of the guest. Many starts were proposed by a learned potential, and r²SCAN found every structure here, with a cutoff of 330 eV, coarse grids and a held total spin. Energies are single points at those structures, with a free spin and the program's search for lower electronic states, in r²SCAN, r²SCAN+rVV10 and PBEsol at 570 eV, and in HSE06 and DD-PBE0 at 510 eV. (The cutoffs are smooth, and the program's warnings quote their upper ends, 10% higher.) Another method may prefer another site, spin or path than r²SCAN's. DD-PBE0 is PBE0 with 1/ε∞ of exact exchange, here 0.09. A full shell with a wide gap was tested for a magnetic state only in r²SCAN. There is no spin–orbit coupling, and no thermal or zero-point term. A cell's highest filled and lowest empty Kohn–Sham levels are given where they lie at the guest, shifted for its images, which can put them outside the gap.", "cells": "The film is modelled by 6 periodic cells, with no surface, which were chosen from 20 for a low energy, a wide gap and few dangling bonds. First learned NEP potentials quenched them from the melt at a median rate of about 20 K/ps and a chosen density, with springs against gas molecules, and the learned PET-MAD-S 1.6 annealed those. r²SCAN, in an earlier build of our DFT code, then aged each by keeping whichever of over 100 local disturbances lowered it, and r²SCAN+rVV10 relaxed it to zero stress. This record uses 3 of them.", "check_against_measurements": "This has only loose comparisons, with trap-limited diffusion in amorphous silicon without hydrogen. r²SCAN's barriers of Cu⁺, Ag⁺ and Li⁺ are 9%, 27% and 41% under those, and neutral Au's is 29% over. In the method's main check, which it missed, singly charged ions' barriers in SiO₂ and As₂Se₃ were about a quarter too low.", "known_errors": "Cells' barriers scatter by a median 21% of their mean. A missed chain leaves a barrier too high, and a missed site too low. Searched twice as hard from another seed, 11 barriers under 2.8 eV moved by a mean of 7% (37% at worst). Higher ones are usually too high: 11 moved by a mean of 12% (39% at worst), mostly downwards. The RPA, at r²SCAN's structures, differed from 113 full shells' barriers by a mean of 4%, and VASP's r²SCAN from 14 barriers by 1%. In cells four times as large, 9 barriers at charge +1 moved by a mean of 1.4%, and 3 other saddles weren't found again. Real films have rarer and deeper traps, and other defects, than a few small cells do.", "film_alone": {"atoms_in_a_cell": {"H": 12, "Si": 108}, "density_g_per_cm3": 2.16, "r²SCAN_permittivity_at_Γ_as_a_median_of_three_cells": {"static": 11.52, "optical": 11.04}, "gap_at_Γ_eV": {"r²SCAN": 1.27, "r²SCAN+rVV10": 1.26, "PBEsol": 1.04, "HSE06": 1.65, "DD-PBE0": 1.51}}, "definitions": "A cell's barrier is the highest top on the lowest chain of hops found that takes the guest from its lowest site to a site at least 10 Å away, and counts from the lowest site. The search, in r²SCAN, pulled the guest from the low sites in many directions, ran elastic bands between some of them, converged the saddles that mattered, and relaxed to both sides of each. The other methods were run only at the first site and r²SCAN's one or two highest tops, so they can miss their own highest. It's that atom's own barrier, with no field and no other defect. The charge is the whole cell's, and the barrier has no correction for its images. The film's strain energy is that of its atoms as they stand, with the guest taken away, over the untouched film. Its lasting change compares the last site with the first, each emptied and relaxed. Two of the film's atoms count as bonded up to 0.33 Å over their covalent radii's sum, unless both are Si, Ge, B or P and they share two or more N, O or C neighbours. A bond is listed as broken or made only if their distance also changes by over 0.5 Å, and a metal's contacts with metals, Si or Ge aren't listed.", "this_charge's_mean_energy_over_the_stablest_at_mid-gap_eV": {"r²SCAN": 0.0, "HSE06": 0.0}, "methods_spread_percent_of_r²SCAN's": 12, "methods_agree_on_the_cells'_order": false, "rates": {"about": "log₁₀ of the rate a second of such a move, from each method's mean barrier, with an assumed prefactor of 10¹³ a second, no field, and the film and the charge unchanged. An error of 0.2 eV is 1.5 powers of ten at 400 °C.", "100 °C": {"r²SCAN": -35.8, "r²SCAN+rVV10": -35.6, "PBEsol": -31.2, "HSE06": -37.2, "DD-PBE0": -33.7, "r²SCAN's_slowest_and_fastest_cells": [-45.3, -29.7]}, "400 °C": {"r²SCAN": -14.0, "r²SCAN+rVV10": -14.0, "PBEsol": -11.5, "HSE06": -14.9, "DD-PBE0": -12.9, "r²SCAN's_slowest_and_fastest_cells": [-19.3, -10.7]}}, "by_cell": {"cell 1": {"search": "4 paths that a learned potential proposed, 291 pulls (122 of them drawing together atoms of the film that had lost a bond) and 19 bands met 191 sites and 2 converged saddles, in 23,465 force calls, of which the last 7,676 gained little or nothing.", "r²SCAN": {"lowest_site": {"film's_bonds_changed": {"broken": {"Si–Si": 3}}, "neighbours_Å": "Si 2.38, Si 2.54, Si 2.58, Si 2.60, Si 2.69, Si 2.71, Si 2.81, Si 2.89", "cell's_moment_μB": 0, "film's_strain_energy_eV": 2.28, "atoms_within_3.6_Å_of_the_guest_xyz": "Si 2.01 -1.10 -0.66; Si -2.35 -0.85 0.44; Si 0.92 2.26 -0.86; Si -0.04 -1.27 2.26; Si 0.09 1.27 2.37; Si -0.71 0.39 -2.59; Si -1.66 -1.52 -1.67; Si 0.18 -2.73 -0.94; Si -0.32 3.05 0.94"}, "highest_top": {"distance_from_the_lowest_site_Å": 5.6, "film's_bonds_changed_since_then": {"broken": {"Si–Si": 3}, "made": {"Si–Si": 4}}, "neighbours_Å": "Si 2.39, Si 2.41, Si 2.52, Si 2.54, Si 2.60, Si 2.68, Si 2.90, Si 2.94, Si 3.27, Si 3.27", "cell's_moment_μB": 0, "highest_filled_level": {"over_the_film's_valence_edge_eV": 0.61, "share_on_the_guest": 0.31}, "film's_strain_energy_eV": 2.07, "atoms_within_3.6_Å_of_the_guest_xyz": "Si 0.36 2.36 -0.19; Si 1.79 -0.26 -1.59; Si -1.18 -2.19 0.39; Si -0.48 1.66 1.86; Si -2.11 -0.01 1.51; Si 0.46 -2.27 -1.35; Si 1.43 0.52 2.46; Si -0.84 1.90 -2.08; Si 2.14 -1.67 1.82; Si -2.08 -0.16 -2.53"}, "hops": [{"top_eV": 1.46, "top_is": "the highest point of a pull or a band, as no saddle converged", "neighbours_at_the_top_Å": "Si 2.43, Si 2.47, Si 2.52, Si 2.53, Si 2.61, Si 2.66, Si 2.95", "next_site_eV": 0.89, "neighbours_there_Å": "Si 2.37, Si 2.44, Si 2.51, Si 2.63, Si 2.68, Si 2.77, Si 2.79, Si 2.85", "guest_moves_Å": 1.1, "film's_largest_move_Å": 1.7}, {"top_eV": 3.04, "top_is": "the highest point of a pull or a band, as no saddle converged", "neighbours_at_the_top_Å": "Si 2.33, Si 2.39, Si 2.41, Si 2.41, Si 2.54, Si 2.72, Si 2.90", "next_site_eV": 1.96, "neighbours_there_Å": "Si 2.34, Si 2.38, Si 2.42, Si 2.44, Si 2.50, Si 2.65", "guest_moves_Å": 2.1, "film's_largest_move_Å": 1.3}, {"top_eV": 3.06, "top_is": "the highest point of a pull or a band, as no saddle converged", "neighbours_at_the_top_Å": "Si 2.42, Si 2.44, Si 2.45, Si 2.52, Si 2.53, Si 2.57, Si 2.79, Si 2.81", "next_site_eV": 2.51, "neighbours_there_Å": "Si 2.43, Si 2.45, Si 2.48, Si 2.53, Si 2.59, Si 2.60, Si 2.62, Si 2.74, Si 2.79", "guest_moves_Å": 2.4, "film's_largest_move_Å": 1.5, "lesser_sites_passed": 2}, {"top_eV": 3.35, "neighbours_at_the_top_Å": "Si 2.39, Si 2.41, Si 2.52, Si 2.54, Si 2.60, Si 2.68, Si 2.90, Si 2.94, Si 3.27, Si 3.27", "next_site_eV": 2.28, "neighbours_there_Å": "Si 2.34, Si 2.44, Si 2.48, Si 2.49, Si 2.64, Si 2.69, Si 2.71, Si 2.76, Si 2.89", "guest_moves_Å": 2.8, "film's_largest_move_Å": 1.2, "lesser_sites_passed": 1}, {"top_eV": 3.21, "neighbours_at_the_top_Å": "Si 2.30, Si 2.49, Si 2.52, Si 2.62, Si 2.62, Si 2.69, Si 2.85, Si 2.87, Si 3.07", "next_site_eV": 2.26, "neighbours_there_Å": "Si 2.41, Si 2.48, Si 2.52, Si 2.57, Si 2.58, Si 2.62, Si 2.66, Si 2.72, Si 2.73, Si 3.09", "guest_moves_Å": 2.5, "film's_largest_move_Å": 0.4, "lesser_sites_passed": 2}, {"top_eV": 3.11, "top_is": "the highest point of a pull or a band, as no saddle converged", "neighbours_at_the_top_Å": "Si 2.30, Si 2.42, Si 2.52, Si 2.59, Si 2.69, Si 2.73, Si 2.77, Si 2.92, Si 3.01", "next_site_eV": 2.93, "neighbours_there_Å": "Si 2.26, Si 2.35, Si 2.55, Si 2.57, Si 2.65, Si 2.74, Si 2.76, Si 2.90, Si 3.25", "guest_moves_Å": 1.2, "film's_largest_move_Å": 0.9, "lesser_sites_passed": 1}], "film's_bonds_changed_at_the_end": {"broken": {"Si–Si": 1}, "made": {"Si–Si": 3}}, "lasting_change_in_the_film_eV": 0.0}}, "cell 2": {"search": "9 paths that a learned potential proposed, 620 pulls (257 of them drawing together atoms of the film that had lost a bond) and 41 bands met 418 sites and 4 converged saddles, in 56,340 force calls, of which the last 6,389 gained little or nothing. It had gone on from a lower site that was found after it first ended.", "r²SCAN": {"lowest_site": {"film's_bonds_changed": {"broken": {"Si–Si": 11}, "made": {"Si–H": 1, "Si–Si": 8}}, "neighbours_Å": "Si 2.48, Si 2.53, Si 2.54, Si 2.56, Si 2.58, Si 2.61, Si 2.63, Si 2.67, Si 2.93", "cell's_moment_μB": 0, "lowest_empty_level": {"over_the_film's_valence_edge_eV": 1.2, "share_on_the_guest": 0.24}, "film's_strain_energy_eV": 3.27, "atoms_within_3.6_Å_of_the_guest_xyz": "Si 0.45 -1.47 -1.94; Si -1.85 0.55 1.63; Si -0.65 -2.32 0.81; Si 2.46 -0.67 -0.13; Si 0.85 2.12 -1.18; Si -1.80 -0.46 -1.84; Si 1.17 -1.31 1.96; Si 0.53 2.18 1.45; Si -2.55 1.34 -0.52; Si 2.00 0.82 2.64"}, "highest_top": {"distance_from_the_lowest_site_Å": 8.0, "film's_bonds_changed_since_then": {"broken": {"Si–H": 2, "Si–Si": 11}, "made": {"Si–H": 1, "Si–Si": 12}}, "neighbours_Å": "Si 2.37, Si 2.49, Si 2.50, Si 2.52, Si 2.63, Si 2.67, Si 2.67, Si 3.08", "cell's_moment_μB": 0.0, "guest's_Hirshfeld_moment_μB": 0.06, "film's_strain_energy_eV": 3.82, "atoms_within_3.6_Å_of_the_guest_xyz": "Si -0.53 -1.85 -1.37; Si -2.47 0.21 -0.25; Si -1.50 0.15 2.00; Si 0.38 1.80 1.72; Si 2.55 -0.31 0.55; Si 1.60 -0.99 -1.89; Si -0.96 1.02 -2.27; Si 1.13 2.85 -0.32; Si 2.90 1.39 -1.06; Si 2.19 0.67 2.69; Si -0.48 -3.51 0.33; H -2.10 1.43 2.55"}, "hops": [{"top_eV": 3.02, "top_is": "the highest point of a pull or a band, as no saddle converged", "neighbours_at_the_top_Å": "Si 2.46, Si 2.48, Si 2.54, Si 2.58, Si 2.71, Si 2.73, Si 2.84, Si 2.86, Si 3.13", "next_site_eV": 1.36, "neighbours_there_Å": "H 1.87, Si 2.36, Si 2.38, Si 2.51, Si 2.58, Si 2.61, Si 2.62, Si 2.97", "guest_moves_Å": 2.7, "film's_largest_move_Å": 3.0, "lesser_sites_passed": 6}, {"top_eV": 2.83, "top_is": "the highest point of a pull or a band, as no saddle converged", "neighbours_at_the_top_Å": "H 1.72, Si 2.32, Si 2.35, Si 2.59, Si 2.66, Si 2.66", "next_site_eV": 1.38, "neighbours_there_Å": "H 1.75, Si 2.31, Si 2.49, Si 2.66, Si 2.82, Si 2.88, Si 2.99", "guest_moves_Å": 2.2, "film's_largest_move_Å": 1.9, "lesser_sites_passed": 3}, {"top_eV": 2.62, "top_is": "the highest point of a pull or a band, as no saddle converged", "neighbours_at_the_top_Å": "Si 2.27, Si 2.51, Si 2.53, Si 2.56, Si 2.60, Si 2.61", "next_site_eV": 1.14, "neighbours_there_Å": "Si 2.36, Si 2.52, Si 2.52, Si 2.59, Si 2.64, Si 2.65, Si 2.67, Si 2.80", "guest_moves_Å": 2.2, "film's_largest_move_Å": 1.4, "lesser_sites_passed": 1}, {"top_eV": 3.16, "neighbours_at_the_top_Å": "Si 2.37, Si 2.49, Si 2.50, Si 2.52, Si 2.63, Si 2.67, Si 2.67, Si 3.08", "next_site_eV": 1.51, "neighbours_there_Å": "Si 2.35, Si 2.38, Si 2.46, Si 2.46, Si 2.46, Si 2.55, Si 2.57", "guest_moves_Å": 5.8, "film's_largest_move_Å": 2.4, "lesser_sites_passed": 13}, {"top_eV": 3.01, "top_is": "the highest point of a pull or a band, as no saddle converged", "neighbours_at_the_top_Å": "Si 2.46, Si 2.50, Si 2.51, Si 2.53, Si 2.54, Si 2.58, Si 2.65, Si 2.90, Si 3.19", "next_site_eV": 1.36, "neighbours_there_Å": "Si 2.50, Si 2.52, Si 2.52, Si 2.53, Si 2.56, Si 2.58, Si 2.62, Si 2.94, Si 2.96, Si 3.12", "guest_moves_Å": 0.4, "film's_largest_move_Å": 1.3}, {"top_eV": 2.85, "top_is": "the highest point of a pull or a band, as no saddle converged", "neighbours_at_the_top_Å": "Si 2.44, Si 2.48, Si 2.50, Si 2.56, Si 2.58, Si 2.60, Si 2.75, Si 2.98, Si 3.18", "next_site_eV": 2.03, "neighbours_there_Å": "H 1.81, Si 2.43, Si 2.46, Si 2.52, Si 2.52, Si 2.59, Si 2.70, Si 2.91", "guest_moves_Å": 1.0, "film's_largest_move_Å": 1.3}], "film's_bonds_changed_at_the_end": {"broken": {"Si–H": 2, "Si–Si": 17}, "made": {"Si–H": 1, "Si–Si": 17}}, "lasting_change_in_the_film_eV": 0.18}}, "cell 3": {"search": "4 paths that a learned potential proposed, 375 pulls (154 of them drawing together atoms of the film that had lost a bond) and 9 bands met 289 sites and 1 converged saddles, in 32,339 force calls, of which the last 4,059 gained little or nothing.", "r²SCAN": {"lowest_site": {"film's_bonds_changed": {"broken": {"Si–H": 5, "Si–Si": 10}, "made": {"Si–H": 3, "Si–Si": 10}}, "neighbours_Å": "H 1.71, H 1.72, H 1.79, Si 2.46, Si 2.52, Si 2.67, Si 2.67, Si 2.68", "cell's_moment_μB": 0, "film's_strain_energy_eV": 5.08, "atoms_within_3.6_Å_of_the_guest_xyz": "H 1.22 1.02 0.64; H -0.49 1.63 0.21; H 1.53 -0.62 -0.68; Si -1.57 0.63 1.78; Si 1.64 -0.56 1.79; Si 0.71 1.67 -1.74; Si 0.70 -1.37 -2.02; Si -1.02 0.28 -2.45; Si -0.50 -2.55 0.63; Si -2.58 0.33 -0.63; H 1.53 -0.63 -3.04; H 0.25 3.09 -1.70"}, "highest_top": {"distance_from_the_lowest_site_Å": 9.6, "film's_bonds_changed_since_then": {"broken": {"Si–H": 2, "Si–Si": 13}, "made": {"Si–H": 3, "Si–Si": 10}}, "neighbours_Å": "H 1.69, Si 2.38, Si 2.47, Si 2.49, Si 2.50, Si 2.62, Si 2.79", "cell's_moment_μB": 0.0, "guest's_Hirshfeld_moment_μB": 0.25, "film's_strain_energy_eV": 5.2, "atoms_within_3.6_Å_of_the_guest_xyz": "H 0.24 1.66 -0.23; Si -0.99 -0.52 -2.10; Si 1.53 0.10 -1.94; Si -0.67 1.38 1.96; Si -2.48 -0.35 -0.03; Si 2.59 -0.21 0.35; Si -0.40 -1.64 2.22; Si -2.41 2.11 -0.89; H 3.11 -1.56 0.67"}, "hops": [{"top_eV": 3.75, "top_is": "the highest point of a pull or a band, as no saddle converged", "neighbours_at_the_top_Å": "H 1.78, H 1.79, Si 2.36, Si 2.45, Si 2.70", "next_site_eV": 0.94, "neighbours_there_Å": "H 1.72, H 1.75, Si 2.50, Si 2.54, Si 2.56, Si 2.62, Si 2.99", "guest_moves_Å": 1.8, "film's_largest_move_Å": 3.1, "lesser_sites_passed": 1}, {"top_eV": 2.99, "top_is": "the highest point of a pull or a band, as no saddle converged", "neighbours_at_the_top_Å": "H 1.72, H 1.74, Si 2.42, Si 2.45, Si 2.61", "next_site_eV": 1.22, "neighbours_there_Å": "H 1.68, H 1.71, Si 2.44, Si 2.44, Si 2.57, Si 2.59, Si 2.66, Si 2.82, Si 3.13", "guest_moves_Å": 2.1, "film's_largest_move_Å": 2.8}, {"top_eV": 4.17, "top_is": "the highest point of a pull or a band, as no saddle converged", "neighbours_at_the_top_Å": "H 1.71, Si 2.49, Si 2.58, Si 2.62, Si 2.70, Si 2.77, Si 3.13", "next_site_eV": 1.41, "neighbours_there_Å": "H 1.84, Si 2.38, Si 2.46, Si 2.47, Si 2.55, Si 2.72, Si 2.82, Si 2.84", "guest_moves_Å": 5.7, "film's_largest_move_Å": 7.4, "lesser_sites_passed": 7}, {"top_eV": 4.12, "top_is": "the highest point of a pull or a band, as no saddle converged", "neighbours_at_the_top_Å": "H 1.82, Si 2.34, Si 2.48, Si 2.49, Si 2.54, Si 2.72", "next_site_eV": 1.53, "neighbours_there_Å": "H 1.83, Si 2.42, Si 2.43, Si 2.48, Si 2.59, Si 2.69, Si 2.76", "guest_moves_Å": 1.6, "film's_largest_move_Å": 1.3}, {"top_eV": 4.01, "top_is": "the highest point of a pull or a band, as no saddle converged", "neighbours_at_the_top_Å": "H 1.72, Si 2.30, Si 2.45, Si 2.52, Si 2.54, Si 2.58, Si 2.65", "next_site_eV": 1.51, "neighbours_there_Å": "H 1.79, Si 2.39, Si 2.50, Si 2.53, Si 2.71, Si 2.71, Si 2.84, Si 3.04", "guest_moves_Å": 0.7, "film's_largest_move_Å": 1.8}, {"top_eV": 4.32, "top_is": "the highest point of a pull or a band, as no saddle converged", "neighbours_at_the_top_Å": "H 1.69, Si 2.38, Si 2.47, Si 2.49, Si 2.50, Si 2.62, Si 2.79", "next_site_eV": 3.88, "neighbours_there_Å": "H 1.70, Si 2.44, Si 2.46, Si 2.55, Si 2.57, Si 2.60, Si 2.72, Si 2.86, Si 2.99", "guest_moves_Å": 4.6, "film's_largest_move_Å": 3.8, "lesser_sites_passed": 6}], "film's_bonds_changed_at_the_end": {"broken": {"Si–H": 2, "Si–Si": 12}, "made": {"Si–H": 3, "Si–Si": 10}}, "lasting_change_in_the_film_eV": 2.38}}}, "doubts": ["Some of these results are doubtful; see the notes after them."], "notes_on_the_results": {"doubts": ["At the highest top in cell 3, the state in HSE06 has opposite spins on different atoms, but the structure was found without spin.", "At the highest top in cell 3, the program questions the state or energy in HSE06 and DD-PBE0 (gap_may_close).", "The highest top in cell 3 is the highest point of a pull or a band, as no saddle converged, so it's rough.", "In cell 3 the guest leaves the film damaged, so a lower way probably exists, which may be a collective one."]}, "run_times": ["further relaxations at one charge, in r²SCAN at the searches' cutoff, in our DFT code, 3 runs (121 atoms): 168 to 189 s each on one H100.", "a stretch of the search for hops, in r²SCAN at the searches' cutoff, in our DFT code, 10 runs (121 atoms): 371 to 2,718 s each on one H100.", "searches for saddles and their ends with a learned potential, and not DFT, 8 runs (121 atoms): 496 to 769 s each on one shared H100.", "saddles from proposed paths, in r²SCAN at the searches' cutoff, in our DFT code, 4 runs (121 atoms): 239 to 540 s each on one H100.", "bands that could complete a lower chain, in r²SCAN at the searches' cutoff, in our DFT code, 3 runs (121 atoms): 62 to 99 s each on one H100.", "single points in r²SCAN, with the search for lower states, in our DFT code, 13 runs (120 to 121 atoms): 64 to 1,441 s each on 8 vCPUs (AMD EPYC 9755).", "single points in r²SCAN, then r²SCAN+rVV10, then PBEsol, with the search for lower states, in our DFT code, 9 runs (121 atoms): 273 to 777 s each on 8 vCPUs (AMD EPYC 9755).", "single points in HSE06, then DD-PBE0, with the search for lower states, in our DFT code, 9 runs (121 atoms): 27 to 57 s each on one H100.", "relaxations of the film with the guest taken out, in r²SCAN at the searches' cutoff, in our DFT code, 4 runs (120 atoms): 849 to 1,804 s each on 4 vCPUs (AMD EPYC 9755)."]}